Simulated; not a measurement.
{"formula": "Sc2MgMn", "space_group": "P4/mmm", "property": "Bader charges", "method": {"name": "r²SCAN, with Bader's analysis of the density", "program": "our DFT code", "known_error": "In our tests on over 100 crystals, our DFT code's and VASP's mean charges of an element differed by 0.01 e in the median, and by about 0.3 e at most, in perchlorates, where our DFT code's match a calculation with all the electrons."}, "notes": ["A Bader charge is not an oxidation state: in a salt it's usually smaller, and in an alloy it also counts how the atoms share the space.", "Our own script averages the atoms' charges, and gives any maximum of the density on a bond between two like atoms of a non-metal or metalloid to those atoms.", "Electrons between the atoms, as in an electride, count as an atom's unless the density has a maximum there.", "The remaining notes are on the crystal's structure and ground state.", "r²SCAN can give a metal moments that are too large, or that the real one lacks, and can choose the wrong order."], "values": {"mean_charges_e": {"Sc": 1.13, "Mg": -0.15, "Mn": -2.12}, "mean_basin_volumes_Å3": {"Sc": 15.3, "Mg": 22.2, "Mn": 32.9}}, "structure": {"cell": {"a": 3.429, "c": 7.288}, "sites": [["Sc", "2g", 0, 0, 0.2766], ["Mg", "1c", 0.5, 0.5, 0], ["Mn", "1d", 0.5, 0.5, 0.5]], "relaxed_in": "r²SCAN", "starting_structure": "a calculated one from the Alexandria database"}, "ground_state": {"method": "r²SCAN", "program": "our DFT code", "energy_above_hull_meV_per_atom": 3, "magnetic_order": "ferromagnetic"}, "run_times": {"this_property": ["Our DFT code, r²SCAN single point with Bader charges (4 atoms, 3,136 k-points, spin-polarised): 31 s on 16 vCPUs (AMD EPYC)."]}}